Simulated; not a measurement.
{"title": "GeH₄(g) → GeH₃* + H*, at the two atoms of one dimer (bare Si and bare Si) on Si(001)-2×1, strained by −3.0% in its plane", "sort": "dissociative adsorption", "process": "epitaxy on Si from the vapour, or its doping, pretreatment or contamination", "equation": "GeH₄(g) → GeH₃* + H*", "surface": "Si(001)-2×1, strained by −3.0% in its plane: rows of dimers, eight to a cell. It is clean. The site is the two atoms of one dimer (Si and Si), which are bare. In the equation, * marks a group on the surface.", "molecules": ["germane"], "series": [{"series": "dissociative adsorption, as the strain changes (reaction: GeH₄(g) → GeH₃* + H*; crystal: Si; face: (001)-2×1; cover of the other sites: none; at the two atoms of one dimer (bare Si and bare Si))", "what_changes": "the strain", "here": "strained by −3.0% in its plane"}, {"series": "dissociative adsorption, as the reaction changes (crystal: Si; face: (001)-2×1; cover of the other sites: none; strain: strained by −3.0% in its plane; at the two atoms of one dimer (bare Si and bare Si))", "what_changes": "the reaction", "here": "GeH₄(g) → GeH₃* + H*"}, {"series": "dissociative adsorption, as the crystal changes (reaction: GeH₄(g) → GeH₃* + H*; face: (001)-2×1; cover of the other sites: none; site: the two atoms of one dimer; strain: strained by −3.0% in its plane)", "what_changes": "the crystal", "here": "Si, at the two atoms of one dimer (bare Si and bare Si)"}], "method": {"slab": "The slab has 7 atomic layers, and was built, before its strain, at the bulk's r²SCAN+rVV10 lattice constants. Its lowest two layers are held, as is the underside's ending of H. The top's reconstruction and cover were chosen, and weren't tested against others. For this record DFT relaxed all but the 64 held atoms of the slab's 144 (Si₁₁₂H₃₂), in a periodic cell of 14.91 by 14.91 Å at 90° (2.22 nm²) that is 25 Å high.", "dft": "Plane-wave PAW DFT in our DFT code, with a cutoff of 510 eV (around which the plane waves fade out), the single k-point (0.25, 0.25), Gaussian smearing of 0.02 eV and a dipole correction. Each gas is one molecule in a box, at the same cutoff. Structures were converged on r²SCAN+rVV10's own forces, to 0.03 eV/Å unless a doubt says otherwise, by our optimiser, in which a learned potential only chooses the next point. Each energy is then a single point with a search for lower electronic states, magnetic ones included. The values in HSE06-D3(BJ), rev-vdW-DF2 and RPBE are such single points on r²SCAN+rVV10's structures, and not those methods' own minima or saddles. RPBE has no dispersion term, so can put a state that dispersion binds, as it does a large adsorbed molecule, far too high.", "search": "Paths were searched with the potential PET-MAD (PET-MAD-S 1.6, learned from r²SCAN without spin), with D3(BJ) added. From 2 choices of reacting atoms it relaxed 194 poses with the bonds half made, tried to climb from 8 of them to saddles, and drove the bonds from 36 other starts, and found 19 paths, repeats included. Some of those tries were on this slab with its other bare atoms of group IV capped by H, since the potential can let them catch the fragments. A saddle from there was only a first guess on the bare slab. One of the lowest paths was then tried in DFT. Each saddle has a negative curvature in DFT, and was followed down on both sides. A lower path, or another reaction altogether, may exist. Any barrier between the gas and the path's start wasn't searched for in DFT.", "zero_point_terms": "They are harmonic, from the vibrations of 11 atoms at and around the reacting bonds, with all the others held. Each is for r²SCAN+rVV10's own states, and needn't suit a method whose value is between others.", "warnings": "The optimiser's points go through the program's interface for dynamics, which can warn of a trajectory's energy whenever the search jumps to an unrelated structure. A real change of electronic state at a given structure shows against its single point, and is then listed as a doubt."}, "known_errors": ["This sort of step missed our check against measurements. Against 3 measured activation energies of hydrides' and HCl's sticking on Si(001) and Ge(001), with zero-point terms added and the lowest of our mechanisms for each, r²SCAN+rVV10 was off by 0.33 eV on average (98% of their mean size), and too low in each. On the same structures the error was 0.26 eV (77%) in HSE06-D3(BJ), 0.21 eV (62%) in rev-vdW-DF2, 0.19 eV (57%) in RPBE. An apparent activation energy of sticking is only a rough measure of the saddle's energy from the gas.", "In 94 random steps of this kind, a second search with two to four times the tries found a path more than 0.1 eV lower, or one with no barrier, in 6, where barriers averaged 1.0 eV. Six slower ones hadn't ended, and neither search can find a mechanism that wasn't among its routes.", "On our structures, mostly of non-metals, VASP's single points repeated 133 of r²SCAN+rVV10's barriers to 0.008 eV on average (1% of their mean size), and 159 reaction energies to 0.012 eV (1%). A finer k-mesh moved such values by under 0.01 eV on average (under 1%), and by 0.17 eV at most.", "Energies are electronic ones, extrapolated to no smearing, with no zero-point, thermal or entropy terms and no spin–orbit coupling. They hold for this slab and coverage, and the slab's size wasn't varied for this case."], "reacting_bonds": {"site_and_mechanism": "GeH₃ goes to a surface Si atom and H to the other", "bonds_to_form": ["Ge145–Si11", "H146–Si12"], "bonds_to_break": ["Ge145–H146"]}, "outcome": "One saddle was found on the path.", "values": [{"quantity": "barrier", "definition": "The energy of the saddle less that of the path's start.", "eV": {"r²SCAN+rVV10": 0.39, "HSE06-D3(BJ)": 0.41, "rev-vdW-DF2": 0.42, "RPBE": 0.42}, "agreement": "The slab's 3 methods with dispersion span 0.03 eV, or 8% of r²SCAN+rVV10's value.", "zero_point_term_to_add_eV": {"r²SCAN+rVV10": -0.02}}, {"quantity": "saddle's energy from the gas", "definition": "The energy of the saddle less that of the reactants apart. It's negative where the saddle lies below the gas's level.", "eV": {"r²SCAN+rVV10": -0.07, "HSE06-D3(BJ)": -0.16, "rev-vdW-DF2": 0.01, "RPBE": 0.39}, "agreement": "The slab's 3 methods with dispersion lie on both sides of zero, and span 0.17 eV. RPBE, without dispersion, has the opposite sign to r²SCAN+rVV10.", "zero_point_term_to_add_eV": {"r²SCAN+rVV10": 0.0}}, {"quantity": "reverse barrier", "definition": "The energy of the saddle less that of the path's end.", "eV": {"r²SCAN+rVV10": 2.28, "HSE06-D3(BJ)": 2.26, "rev-vdW-DF2": 2.13, "RPBE": 2.1}, "agreement": "The slab's 3 methods with dispersion span 0.15 eV, or 7% of r²SCAN+rVV10's value.", "zero_point_term_to_add_eV": {"r²SCAN+rVV10": -0.05}}, {"quantity": "adsorption energy", "definition": "The energy of the path's start less that of the reactants apart. It's negative where the gas binds, before it reacts. Only places near the reacting sites were searched.", "eV": {"r²SCAN+rVV10": -0.46, "HSE06-D3(BJ)": -0.57, "rev-vdW-DF2": -0.41, "RPBE": -0.02}, "agreement": "The slab's 3 methods with dispersion agree on the sign, and span 0.16 eV, or 35% of r²SCAN+rVV10's value.", "zero_point_term_to_add_eV": {"r²SCAN+rVV10": 0.03}}, {"quantity": "reaction energy", "definition": "The energy of the path's end less that of the reactants apart. It's negative where the step releases energy. The product is the minimum in which this path ends, and may not be the lowest.", "eV": {"r²SCAN+rVV10": -2.35, "HSE06-D3(BJ)": -2.42, "rev-vdW-DF2": -2.12, "RPBE": -1.71}, "agreement": "The slab's 3 methods with dispersion agree on the sign, and span 0.30 eV, or 13% of r²SCAN+rVV10's value. RPBE, without dispersion, has the same sign as r²SCAN+rVV10.", "zero_point_term_to_add_eV": {"r²SCAN+rVV10": 0.06}}], "rate_constants": {"about": "log₁₀ of rates in s⁻¹ over one saddle at one site, by harmonic transition-state theory. Each takes its method's energies, and r²SCAN+rVV10's quantum vibrations of the atoms that the zero-point terms cover, with those under 50 cm⁻¹ raised to that. The spread is that of the methods with dispersion. It isn't the whole error, since tunnelling, other paths, anharmonic motion and the other atoms' entropy are left out. None is given where a barrier is too low for the theory, or from a molecule that the method binds by under 3kT. They haven't been checked against measurements, and aren't rates of growth or etching.", "tables": [{"of": "From the gas over the saddle. It's for a free site and an ideal gas at 1 Torr, and holds while adsorbed molecules mostly desorb again. None is given where they would mostly fill the site.", "rates": [{"celsius": 400, "log10_per_second": {"r²SCAN+rVV10": 2.9, "HSE06-D3(BJ)": 3.6, "rev-vdW-DF2": 2.3, "RPBE": -0.5}, "spread_in_decades": 1.3}, {"celsius": 600, "log10_per_second": {"r²SCAN+rVV10": 3.0, "HSE06-D3(BJ)": 3.5, "rev-vdW-DF2": 2.5, "RPBE": 0.3}, "spread_in_decades": 1.0}, {"celsius": 800, "log10_per_second": {"r²SCAN+rVV10": 3.0, "HSE06-D3(BJ)": 3.5, "rev-vdW-DF2": 2.7, "RPBE": 0.9}, "spread_in_decades": 0.8}, {"celsius": 1000, "log10_per_second": {"r²SCAN+rVV10": 3.1, "HSE06-D3(BJ)": 3.5, "rev-vdW-DF2": 2.8, "RPBE": 1.3}, "spread_in_decades": 0.7}]}, {"of": "From the path's start over the saddle. The molecule can desorb instead, so this doesn't rank gases by how readily they react.", "rates": [{"celsius": 400, "log10_per_second": {"r²SCAN+rVV10": 9.3, "HSE06-D3(BJ)": 9.2, "rev-vdW-DF2": 9.1, "RPBE": null}, "spread_in_decades": 0.2}, {"celsius": 600, "log10_per_second": {"r²SCAN+rVV10": 9.9, "HSE06-D3(BJ)": 9.8, "rev-vdW-DF2": 9.8, "RPBE": null}, "spread_in_decades": 0.1}, {"celsius": 800, "log10_per_second": {"r²SCAN+rVV10": 10.4, "HSE06-D3(BJ)": 10.3, "rev-vdW-DF2": 10.2, "RPBE": null}, "spread_in_decades": 0.2}, {"celsius": 1000, "log10_per_second": {"r²SCAN+rVV10": 10.6, "HSE06-D3(BJ)": 10.6, "rev-vdW-DF2": 10.5, "RPBE": null}, "spread_in_decades": 0.1}]}, {"of": "Backwards from the path's end over the saddle.", "rates": [{"celsius": 400, "log10_per_second": {"r²SCAN+rVV10": -4.0, "HSE06-D3(BJ)": -3.9, "rev-vdW-DF2": -2.9, "RPBE": -2.7}, "spread_in_decades": 1.1}, {"celsius": 600, "log10_per_second": {"r²SCAN+rVV10": -0.2, "HSE06-D3(BJ)": -0.1, "rev-vdW-DF2": 0.7, "RPBE": 0.9}, "spread_in_decades": 0.9}, {"celsius": 800, "log10_per_second": {"r²SCAN+rVV10": 2.3, "HSE06-D3(BJ)": 2.4, "rev-vdW-DF2": 3.0, "RPBE": 3.1}, "spread_in_decades": 0.7}, {"celsius": 1000, "log10_per_second": {"r²SCAN+rVV10": 3.9, "HSE06-D3(BJ)": 4.0, "rev-vdW-DF2": 4.5, "RPBE": 4.6}, "spread_in_decades": 0.6}]}]}, "notes": ["HSE06-D3(BJ)'s values are less sure, since the program warned of the surface before the step, the path's start, the saddle and the path's end (dispersion reference change)."], "states": {"about": "All of these are r²SCAN+rVV10's, unless a key names another method. An atom's number is its place in the cell, and a bonded neighbour is any atom within about 1.3 times the sum of the covalent radii, which at a saddle can be a mere contact. Energies count from the surface before the step, with any arriving gas far away. An imaginary wavenumber is from DFT's curvature along a direction that the optimiser's model gave, so its size is a lower limit. Stiff vibrations are the harmonic ones above 1300 cm⁻¹, of the atoms around the reacting bonds alone. Bader's charges are left out where their basins were doubtful, and on a slab with covalent bonds between like atoms, where their signs can mislead. Löwdin's are on another scale, and are too positive by the electrons that their orbitals miss, as their mean shows. A slab's gap and edges are those of the whole thin slab at its k-points, surface states and underside included, so they aren't the material's own. Those points omit Γ, so they can overstate even the slab's gap, and serve only to compare states. Where a molecule has no bound empty level, its LUMO is a state of its box. The dipole is the whole cell's, and is positive where its positive end is on top.", "in_order": [{"state": "the surface before the step", "is": "a minimum", "bonded_neighbours_Å": {"Si11": "Si12 2.34, Si23 2.37, Si27 2.37", "Si12": "Si24 2.30, Si28 2.30, Si11 2.34"}, "loewdin_charges_e": {"Si11": -0.12, "Si12": 0.26, "mean of all atoms": 0.04}, "gap_eV": {"r²SCAN+rVV10": 0.88, "HSE06-D3(BJ)": 1.29}, "band_edges_from_the_vacuum_eV": {"r²SCAN+rVV10": {"highest_filled": -5.46, "lowest_empty": -4.58}, "HSE06-D3(BJ)": {"highest_filled": -5.64, "lowest_empty": -4.36}}, "dipole_e_Å": -0.28}, {"state": "the arriving gas", "is": "a molecule of GeH₄", "lengths_Å": {"Ge145–H146": 1.52}, "stiff_vibrations_per_cm": [2165, 2175, 2176, 2176], "bonded_neighbours_Å": {"Ge145": "H146 1.52, H149 1.52, H148 1.52, H147 1.52", "H146": "Ge145 1.52"}, "loewdin_charges_e": {"Ge145": 0.39, "H146": -0.04, "mean of all atoms": 0.04}, "homo_lumo_gap_eV": {"r²SCAN+rVV10": 8.5, "HSE06-D3(BJ)": 8.66}}, {"state": "the path's start", "is": "a minimum", "energy_eV": -0.46, "lengths_Å": {"Ge145–Si11": 3.83, "H146–Si12": 1.79, "Ge145–H146": 1.6}, "stiff_vibrations_per_cm": [1766, 2165, 2207, 2222], "bonded_neighbours_Å": {"Si11": "Si27 2.37, Si23 2.37, Si12 2.39", "Si12": "H146 1.79, Si28 2.32, Si24 2.32, Si11 2.39", "Ge145": "H147 1.51, H148 1.51, H149 1.52, H146 1.60", "H146": "Ge145 1.60, Si12 1.79"}, "loewdin_charges_e": {"Si11": -0.18, "Si12": 0.24, "Ge145": 0.51, "H146": -0.07, "mean of all atoms": 0.04}, "gap_eV": {"r²SCAN+rVV10": 0.9, "HSE06-D3(BJ)": 1.31}, "dipole_e_Å": 0.16}, {"state": "the saddle", "is": "a saddle", "energy_eV": -0.07, "lengths_Å": {"Ge145–Si11": 2.93, "H146–Si12": 1.58, "Ge145–H146": 1.86}, "angles_deg": {"H146–Ge145–Si11": 76, "Ge145–H146–Si12": 118}, "imaginary_wavenumber_per_cm": 207, "stiff_vibrations_per_cm": [1749, 2081, 2142, 2185], "bonded_neighbours_Å": {"Si11": "Si27 2.35, Si23 2.35, Si12 2.40, Ge145 2.93", "Si12": "H146 1.58, Si28 2.32, Si24 2.33, Si11 2.40, Ge145 2.95", "Ge145": "H147 1.52, H148 1.52, H149 1.54, H146 1.86, Si11 2.93, Si12 2.95", "H146": "Si12 1.58, Ge145 1.86"}, "loewdin_charges_e": {"Si11": -0.17, "Si12": 0.21, "Ge145": 0.5, "H146": -0.05, "mean of all atoms": 0.04}, "gap_eV": {"r²SCAN+rVV10": 0.9, "HSE06-D3(BJ)": 1.29}, "dipole_e_Å": 0.09}, {"state": "the path's end", "is": "a minimum", "energy_eV": -2.35, "lengths_Å": {"Ge145–Si11": 2.37, "H146–Si12": 1.49, "Ge145–H146": 4.16}, "stiff_vibrations_per_cm": [2100, 2134, 2145, 2163], "bonded_neighbours_Å": {"Si11": "Si27 2.33, Si23 2.33, Si12 2.40, Ge145 2.37", "Si12": "H146 1.49, Si24 2.33, Si28 2.34, Si11 2.40", "Ge145": "H149 1.52, H148 1.52, H147 1.53, Si11 2.37", "H146": "Si12 1.49"}, "loewdin_charges_e": {"Si11": 0.06, "Si12": 0.16, "Ge145": 0.27, "H146": -0.04, "mean of all atoms": 0.04}, "gap_eV": {"r²SCAN+rVV10": 0.91, "HSE06-D3(BJ)": 1.32}, "dipole_e_Å": -0.18}]}, "structures": {"about": "Positions in Å of the reacting groups and the atoms that hold them, with the vacuum along +z. The slab is periodic in its plane, so two bonded atoms may be printed a cell apart. The minima and saddles are r²SCAN+rVV10's.", "the path's start": "Si11 7.99 7.46 15.53; Si12 10.29 7.46 14.87; Si23 7.55 5.72 13.98; Si24 11.08 5.48 13.95; Si27 7.55 9.19 13.98; Si28 11.08 9.43 13.95; Ge145 10.97 7.46 17.94; H146 11.28 7.45 16.36; H147 10.19 8.73 18.20; H148 10.19 6.19 18.21; H149 12.37 7.47 18.53", "the saddle": "Si11 8.05 7.46 15.41; Si12 10.41 7.46 14.95; Si23 7.55 5.68 13.96; Si24 11.09 5.47 13.95; Si27 7.54 9.23 13.96; Si28 11.08 9.44 13.95; Ge145 9.72 7.44 17.82; H146 10.95 7.46 16.43; H147 9.00 8.74 18.14; H148 9.02 6.13 18.11; H149 11.06 7.45 18.56", "the path's end": "Si11 8.18 7.46 15.22; Si12 10.57 7.46 15.19; Si23 7.55 5.63 13.91; Si24 11.08 5.53 13.98; Si27 7.56 9.29 13.90; Si28 11.08 9.39 13.98; Ge145 7.01 7.50 17.28; H146 11.11 7.46 16.58; H147 5.51 7.58 16.98; H148 7.28 6.23 18.08; H149 7.40 8.72 18.11"}, "run_times": ["relaxations with the learned potential PET-MAD and D3(BJ) (144 atoms): 42 s on 8 vCPUs (AMD EPYC).", "r²SCAN+rVV10 relaxation in our DFT code, with the learned potential PET-MAD choosing the steps, 3 runs (144 to 149 atoms): 58 to 94 s each on 16 vCPUs (AMD EPYC, Intel Xeon).", "r²SCAN+rVV10 single point in our DFT code, with a search for lower electronic states, 6 runs (144 to 149 atoms): 122 to 247 s each on 16 vCPUs (AMD EPYC).", "search for the step's paths with the learned potential PET-MAD and D3(BJ), 2 runs (149 to 163 atoms): 5,042 to 8,716 s each on 16 vCPUs (AMD EPYC).", "r²SCAN+rVV10 relaxation of a molecule in our DFT code, with the learned potential PET-MAD choosing the steps (5 atoms): 18 s on 8 vCPUs (AMD EPYC).", "r²SCAN+rVV10 single point of a molecule in our DFT code, with a search for lower electronic states (5 atoms): 19 s on 8 vCPUs (AMD EPYC).", "r²SCAN+rVV10 search for saddles and their ends in our DFT code, with the learned potential PET-MAD choosing the steps (149 atoms): 658 s on 16 vCPUs (AMD EPYC).", "rev-vdW-DF2 single point of a molecule in our DFT code, with a search for lower electronic states (5 atoms): 11 s on 8 vCPUs (AMD EPYC).", "RPBE single point of a molecule in our DFT code, with a search for lower electronic states (5 atoms): 6 s on 8 vCPUs (AMD EPYC).", "HSE06-D3(BJ) single point of a molecule in our DFT code, with a search for lower electronic states (5 atoms): 16 s on 8 vCPUs (AMD EPYC).", "rev-vdW-DF2 single point in our DFT code, with a search for lower electronic states (144 atoms): 62 s on 16 vCPUs (AMD EPYC).", "RPBE single point in our DFT code, with a search for lower electronic states (144 atoms): 66 s on 16 vCPUs (AMD EPYC).", "HSE06-D3(BJ) single point in our DFT code, with a search for lower electronic states (144 atoms): 20 s on one H200.", "rev-vdW-DF2 single points on 3 structures in our DFT code, with a search for lower electronic states (149 atoms): 230 s on 16 vCPUs (AMD EPYC).", "RPBE single points on 3 structures in our DFT code, with a search for lower electronic states (149 atoms): 174 s on 16 vCPUs (AMD EPYC).", "HSE06-D3(BJ) single points on 3 structures in our DFT code, with a search for lower electronic states (149 atoms): 55 s on one H200.", "r²SCAN+rVV10 force constants by finite differences in our DFT code, 4 runs (144 to 149 atoms): 403 to 1,204 s each on 16 vCPUs (AMD EPYC, Intel Xeon).", "r²SCAN+rVV10 force constants by finite differences in our DFT code (5 atoms): 53 s on 8 vCPUs (AMD EPYC)."]}